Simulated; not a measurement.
{"formula": "BiNb2O6", "space_group": "C2/m", "property": "plasma frequency and Fermi velocity", "method": {"name": "r²SCAN", "program": "The DFT code and BoltzTraP2 26.3.1", "known_error": "In our tests on 28 metals, its plasma frequencies missed the measured ones by 13% in the median and were mostly too high, most of all in the magnets Fe and FeSn, at 1.7 and 2.6 times the measured."}, "notes": ["BoltzTraP2 interpolated the bands from 576 irreducible k-points. The sums over the Fermi surface are at 300 K, without spin–orbit coupling. The plasma frequency is Drude's, unscreened. All electrons are taken to have one mean free path λ, which isn't calculated. Correlations that make electrons heavier are left out.", "These are the figures of the magnetic order that is given, and can change much with that order.", "The remaining notes are on the crystal's structure and ground state.", "Without a U, r²SCAN can turn an insulating oxide or halide with moments into a metal.", "r²SCAN can give a metal moments that are too large, or that the real one lacks, and can choose the wrong order."], "caution": "Some of these results are doubtful; see the notes after them.", "structure": {"cell": {"a": 10.084, "b": 3.889, "c": 7.254, "beta": 115.85}, "sites": [["Bi", "2a", 0, 0, 0], ["Nb", "4i", 0.179, 0, 0.6185], ["O", "4i", 0.0197, 0, 0.6867], ["O", "4i", 0.2888, 0, 0.4186], ["O", "4i", 0.3439, 0, 0.8797]], "relaxed_in": "r²SCAN", "starting_structure": "a calculated one from the Alexandria database"}, "values": {"plasma_frequency_eV": 1.72, "rms_fermi_velocity_1e5_m_per_s": 3.54, "resistivity_times_mean_free_path_1e-16_ohm_m2": 60.0, "lowest_plasma_frequency_eV": 0.18, "highest_plasma_frequency_eV": 2.82, "resistivity_times_mean_free_path_along_best_axis_1e-16_ohm_m2": 22.4, "resistivity_times_mean_free_path_along_worst_axis_1e-16_ohm_m2": null}, "ground_state": {"method": "r²SCAN", "program": "dft", "energy_above_hull_meV_per_atom": 115, "magnetic_order": "antiferromagnetic"}, "notes_on_the_results": {"notes": ["The plasma frequency is 2.82 eV along b, 0.97 at 17° from the normal to the bc plane and 0.18 at 17° from c, with a root mean square of 1.72. On their own k-mesh, these sums have 0.13 states per eV and atom at the Fermi level.", "The resistivity times λ is 22.4 × 10⁻¹⁶ Ω m² along b, 192 at 17° from the normal to the bc plane and 5200 at 17° from c, with a harmonic mean of 60.0. A product of over 999 isn't given as a value, since it is only rough, and the k-mesh's noise can make it far too low.", "A plasma frequency under 0.2 eV may be mostly the k-mesh's noise.", "The remaining notes are on the crystal's structure and ground state.", "Spin–orbit coupling takes the ground state's density of states at the Fermi level from 0.13 to 0.23 per eV per atom.", "The moments vanish in a run with spin–orbit coupling, so the magnetic order that is given may exist only without it."]}, "run_times": {"this_property": ["r²SCAN single point with band energies, 5 runs (18 atoms, 378 k-points, spin-polarised): from 24 s (bands at 88 k-points) to 89 s (bands at 576 k-points) on 16 vCPUs (AMD EPYC), summing to 4.3 min.", "BoltzTraP2, band interpolation and Boltzmann transport, 3 runs (18 atoms, 10 bands): from 4 s (88 irreducible k-points) to 5 s (576 irreducible k-points) on 4 vCPUs (AMD EPYC), summing to 13 s.", "Together these used 69 vCPU-minutes."]}}